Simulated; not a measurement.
{"property": "XPS core-level shifts at a defect", "host": "crystalline InGaZnO₄, with Ga and Zn ordered in rows", "formula": "InGaZnO4", "space_group": "P2/m", "defect": "Al on a site of Ga next to a vacancy of O", "symbol": "Al_Ga–v_O(0)", "charge": 0, "series": ["Core-level shifts of Al in crystalline InGaZnO₄, with Ga and Zn ordered in rows", "Core-level shifts of the host's atoms around a guest on a site of Ga next to a vacancy of O in crystalline InGaZnO₄, with Ga and Zn ordered in rows"], "method": "Every value is calculated by DFT, and not measured, in the plane-wave PAW program VASP 6.6.1. The cell has 168 sites, on a lattice from r²SCAN in our DFT code, with one mean-value k-point, a cutoff of 410 eV, a finer grid for the density than usual and the PAW files Al_GW, Ga_d_GW, In_d, O and Zn. The start is the lowest state of this charge in an earlier search of many sites, shapes and spins, in r²SCAN and HSE06. Its relaxation is in the meta-GGA r²SCAN, as a closed shell. That state's bonds, charges and core levels are used to choose at most three atoms, within 5.5 Å of the defect. On that structure, r²SCAN, the screened hybrid HSE06 and the GGA PBEsol give each one's binding energy as the difference of two total energies (ΔSCF), without and with a whole core hole. Its electron leaves the cell, the valence electrons relax, and the atoms and the other core electrons are held. The hole has no spin, and there is no spin–orbit coupling. Such an energy holds a constant of the PAW file, so only its shift is given, from a reference in the same supercell. Our own code aligns each cell with the perfect one by its far atoms' core levels, and takes out the potential of a charged defect's images, as Kumagai and Oba's point charges (Phys. Rev. B 89, 195205) in the crystal's calculated static permittivity. Bader charges are from critic2, with the smooth valence density summed in the whole density's basins, so they can differ from all-electron ones. The warm-ups start from neutral atoms' density, which in a charged cell draws a harmless warning from VASP's mixer (BRMIX).", "definitions": "A positive shift is to a higher binding energy. It's that between two peaks of one sample, with one Fermi level, in the limit of few defects. A defect that moves the Fermi level also moves all the peaks together, which isn't counted. A charged defect's own potential is counted, with no screening by free carriers or by a nearby defect of the other sign. The initial-state part is from the Kohn–Sham core level in the ground state, and the screening part is the rest, which is negative where the electrons screen the hole better than at the reference. The final state is the one that an SCF with a closed shell reached, and there are no satellites, widths or intensities. Few atoms lie beside a dilute defect, so a shift doesn't show that its peak could be seen. A small v is a vacancy.", "lab_check": "This method missed its lab check, whose mark was a mean miss of 25%. On 36 shifts of a host's atom with one or two known bonds changed, r²SCAN's mean miss was 0.63 eV, or 56% of the measured shifts' mean size (59% in HSE06 and 52% in PBEsol). Of the 34 that were measured at 0.3 eV or more, it gave 33 the right sign and 1 almost no shift, but it gave the smaller shift of Si–H in silicon the wrong sign. All are lines of O, C, Si, Ge or As, so no metal's line was checked, and none was measured at a lone defect in a bulk crystal. They are of the same bond at a surface, at an interface or in a film, where its strain, screening and charge differ. Our shift was too large in 13 of the 14 where our defect was charged (mostly O–H), and too small in 15 of the 22 where it was neutral. On 6 shifts between two forms of a guest, mostly in heavily doped or implanted samples, r²SCAN's mean miss was 2.55 eV (89%), with every sign right. Most of that miss is from two shifts in SiO₂ between forms of opposite charge, which it made about 2.5 times too large.", "known_error": "In our tests in r²SCAN, a cell about twice as large moved 35 shifts at 16 charged defects by a mean 0.02 eV (1.5% of their mean size) and at most 0.08, and 12 shifts at 6 neutral ones by a mean 0.04 eV (6%) and at most 0.15, at a deep defect in silicon. A cutoff of 600 eV with harder PAW files for the light elements moved 20 shifts by a mean 0.01 eV (0.7%). Like atoms' core levels in the perfect cells differ by up to 0.04 eV, and mostly by under 0.01, so a shift of under 0.1 eV means little. Searching 61 defects again, with three times the random moves, found a lower state at 7 of their 183 stable charges (4%).", "notes": ["Any electrons in the empty site are counted in its neighbours' Bader charges, and can be shared out unevenly among like atoms, so only their sum is reliable.", "In our tests on a few gas molecules, the frozen core of this PAW file for Al put two Al 2p shifts a mean 0.15 eV (12%) off all-electron ΔSCF's in PySCF."], "lines": [{"line": "Al 2p", "atom": "Al1", "which": "the defect's own Al", "neighbours_in_r²SCAN": "4 O at 1.76 to 1.78 Å", "Bader_charge_in_r²SCAN_e": 2.48, "against": "the line of Al_Ga(0) in the same crystal", "shift_eV": {"r²SCAN": -0.18, "HSE06": -0.18, "PBEsol": -0.14}, "agreement_between_methods": "The three methods agree on the sign. They span 0.04 eV, or 24% of their mean size.", "parts_in_r²SCAN_eV": {"initial_state": -0.19, "screening": 0.01}, "alignment_and_images_included_in_r²SCAN_eV": -0.03, "reference_sites_in_r²SCAN": [{"neighbours": "5 O at 1.80 to 2.08 Å", "Bader_charge_e": 2.5}]}, {"line": "O 1s", "atom": "O5", "which": "the O whose bonds the defect changes most, or one of several such, which is on or near a site of its own, 1.8 Å from the nearest part of the defect", "neighbours_in_r²SCAN": "1 Al at 1.76 Å, 2 Zn at 2.00 to 2.01 Å and 1 Ga at 2.23 Å", "Bader_charge_in_r²SCAN_e": -1.46, "against": "the line of O on the same kind of site in the perfect crystal", "shift_eV": {"r²SCAN": -0.03, "HSE06": -0.05, "PBEsol": -0.03}, "shift_from_the_mean_line_of_all_its_sites_eV": {"r²SCAN": 0.05, "HSE06": 0.02, "PBEsol": 0.07}, "agreement_between_methods": "The three methods agree that it's within 0.1 eV of zero. They span 0.02 eV.", "parts_in_r²SCAN_eV": {"initial_state": -0.09, "screening": 0.06}, "alignment_and_images_included_in_r²SCAN_eV": -0.04, "reference_sites_in_r²SCAN": [{"is_this_atom's": true, "share": 0.25, "neighbours": "2 Ga at 1.88 to 2.15 Å and 2 Zn at 1.97 to 1.98 Å", "Bader_charge_e": -1.3, "shift_from_the_mean_eV": 0.07}, {"share": 0.25, "neighbours": "2 Ga at 1.89 to 1.90 Å and 2 Zn at 1.99 to 2.34 Å", "Bader_charge_e": -1.3, "shift_from_the_mean_eV": 0.27}, {"share": 0.25, "neighbours": "1 Zn at 1.98 Å and 3 In at 2.15 to 2.17 Å", "Bader_charge_e": -1.28, "shift_from_the_mean_eV": -0.24}, {"share": 0.25, "neighbours": "1 Ga at 1.94 Å and 3 In at 2.21 to 2.23 Å", "Bader_charge_e": -1.3, "shift_from_the_mean_eV": -0.1}]}, {"line": "Ga 2p", "atom": "Ga2", "which": "the Ga whose bonds the defect changes most, or one of several such, which is on or near a site of its own, 1.6 Å from the nearest part of the defect", "neighbours_in_r²SCAN": "4 O at 1.95 to 2.23 Å", "Bader_charge_in_r²SCAN_e": 1.3, "against": "the line of Ga in the perfect crystal", "shift_eV": {"r²SCAN": -0.37, "HSE06": -0.39, "PBEsol": -0.31}, "agreement_between_methods": "The three methods agree on the sign. They span 0.08 eV, or 22% of their mean size.", "parts_in_r²SCAN_eV": {"initial_state": 0.18, "screening": -0.55}, "alignment_and_images_included_in_r²SCAN_eV": -0.04, "reference_sites_in_r²SCAN": [{"neighbours": "5 O at 1.88 to 2.15 Å", "Bader_charge_e": 1.93}]}], "structure_in_r²SCAN": {"shape": "One Al lies on a 5-fold site of Ga, with 4 O at 1.76 to 1.78 Å. A 4-fold site of O is empty, 2.44 Å from the Al. The empty site of O is of kind 1 of 4, which has 2 Ga at 1.88 to 2.15 Å and 2 Zn at 1.97 Å in the perfect crystal.", "largest_force_eV_per_Å": 0.03, "triplet_above_the_closed_shell_at_this_structure_and_k_point_eV": 2.14, "nearest_and_most_shifted_atoms": {"columns": "atom, x, y and z (Å from the defect's middle), Bader charge (e), and initial-state shift (eV; Al 2p, Ga 2p, O 1s and Zn 2p) from its own site in the perfect crystal, or for one of the defect's own atoms from its reference", "rows": ["Al1 -0.015 -0.009 1.222 +2.48 -0.19", "Ga2 1.392 0.803 -1.559 +1.30 +0.18", "Zn3 -0.034 -1.638 -1.607 +1.02 +0.84", "Zn4 -1.443 0.793 -1.600 +1.03 +0.84", "O5 1.432 0.826 0.673 -1.46 -0.09", "O6 -0.022 -0.013 2.984 -1.45 +0.02", "O7 0.026 -1.721 0.725 -1.45 +0.11", "O8 -1.479 0.880 0.724 -1.45 +0.12", "O9 1.611 0.929 -3.523 -1.29 -0.11", "O10 -1.688 0.902 -3.590 -1.28 -0.04", "O11 -0.064 -1.909 -3.596 -1.28 -0.04", "O12 1.560 2.725 -1.301 -1.30 -0.08", "O13 3.147 -0.006 -1.297 -1.30 -0.09", "O14 1.593 -2.775 -1.208 -1.30 +0.03", "O15 -1.614 2.768 -1.210 -1.30 +0.03", "Ga16 1.615 -2.807 0.917 +1.92 +0.11", "Ga17 -1.628 2.799 0.920 +1.92 +0.11"]}, "references": {"Al_Ga(0)": "One Al lies on a 5-fold site of Ga, with 5 O at 1.80 to 2.08 Å."}, "primitive_cell_Å": ["6.6346 0.0248 0.0275", "-1.6479 2.8543 0.0000", "1.6985 0.9806 8.6074"], "supercell_matrix": [[-2, -3, 1], [0, 3, -1], [-1, -3, -1]], "nearest_image_Å": 13.2}, "run_times": ["r²SCAN relaxation in VASP, with core levels and a triplet's single point, 2 runs (167 to 168 atoms): 2,442 to 3,347 s each on 16 vCPUs (AMD EPYC).", "r²SCAN relaxation of the perfect cell in VASP, with core levels (168 atoms): 1,183 s on 16 vCPUs (AMD EPYC).", "r²SCAN single point in VASP, and its Bader charges in critic2, 3 runs (167 to 168 atoms): 760 to 1,326 s each on 16 vCPUs (AMD EPYC).", "r²SCAN single points without a core hole and with each, in VASP, from a semilocal warm-up, 4 runs (167 to 168 atoms): 829 to 2,943 s each on 16 vCPUs (AMD EPYC, Intel Xeon).", "HSE06 single point without a core hole, in VASP, from a semilocal warm-up, 3 runs (167 to 168 atoms): 2,471 to 4,202 s each on 16 vCPUs (AMD EPYC).", "HSE06 single point with a core hole, in VASP, from a semilocal warm-up, 9 runs (167 to 168 atoms): 2,747 to 3,359 s each on 16 vCPUs (AMD EPYC, Intel Xeon).", "PBEsol single points without a core hole and with each, in VASP, from a semilocal warm-up, 4 runs (167 to 168 atoms): 487 to 3,202 s each on 16 vCPUs (AMD EPYC, Intel Xeon).", "PBEsol single point without a core hole, in VASP, from a semilocal warm-up (168 atoms): 293 s on 16 vCPUs (AMD EPYC)."]}